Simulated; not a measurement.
{"formula": "K3Ag2Cl7", "space_group": "I4/mmm", "property": "optical response and colour of a metal", "method": {"name": "r²SCAN+rVV10", "program": "dft", "known_error": "In our tests on 21 metals, its reflectance near 633 nm missed the measured one by 4 percentage points in the median, but by 19 to 28 in copper, TiN and AuAl₂, and in an earlier test by 38 in VN."}, "notes": ["The spectrum is that of independent particles, without local fields or spin–orbit coupling. The free electrons' damping isn't calculated, but taken as 0.1 eV. The transitions between bands are smeared by 0.1 eV, and their lifetimes, which would smooth peaks and dips, are left out.", "A reflectance is a flat surface's at normal incidence, and the colour is that of its mirror reflection in daylight. They and ε are means over polarisations. The film is free-standing and has that mean ε, and the sunlight is AM1.5G. The sphere is far smaller than the wavelength, and a value for a range is a mean over photon energy. The dip is the lowest clear local minimum from 390 to 750 nm, and its place is only rough.", "The lowest plasmon is taken as the first energy at which ε₁ rises through zero with an ε₂ under 2, or under 5 if that zero is sharp. The strongest peak of energy loss can lie far higher."], "caution": "Some of these results are doubtful; see the notes after them.", "structure": {"cell": {"a": 5.019, "c": 25.287}, "sites": [["K", "2a", 0, 0, 0], ["K", "4e", 0, 0, 0.1795], ["Ag", "4e", 0, 0, 0.4006], ["Cl", "2b", 0, 0, 0.5], ["Cl", "4e", 0, 0, 0.3004], ["Cl", "8g", 0, 0.5, 0.0949]], "relaxed_in": "r²SCAN+rVV10", "starting_structure": "a calculated one from the Alexandria database"}, "values": {"unscreened_plasma_energy_of_free_electrons_eV": 2.55, "least_unscreened_plasma_energy_over_polarisations_eV": 0.24, "polarisation_of_plasmon_and_onset": "across c", "lowest_plasmon_eV": 1.88, "interband_onset_eV": null, "width_of_clear_window_above_plasmon_eV": 3.93, "reflectance_percent": {"450 nm": 1, "550 nm": 8, "633 nm": 28, "650 nm": 31}, "permittivity_at_633_nm": {"ε1": -0.3, "ε2": 0.77}, "dip_in_reflectance": {"wavelength_nm": 390, "reflectance_percent": 1}, "interband_ε2": {"0.5 eV": 6.0, "0.75 eV": 8.7, "1 eV": 8.7, "1.25 eV": 4.9, "1.5 eV": 1.7, "2 eV": 0.69, "3 eV": 0.4, "5 eV": 0.01}, "plasmonic_quality_−ε1/ε2_at_633_nm": 0.38, "colour_CIELAB": {"L*": 41, "a*": 29, "b*": 47, "C*": 55}, "sunlight_absorbed_by_an_opaque_piece_percent": 57, "daylight_through_a_10_nm_film_percent": 92, "width_of_hyperbolic_range_eV": 0.42, "absorption_of_a_small_sphere_in_water_um2_per_um3": {"400 to 700 nm": 12, "700 to 1350 nm": 39}, "mean_interband_ε2_from_800_to_2500_nm": 6.3}, "ground_state": {"method": "r²SCAN+rVV10", "program": "dft", "energy_above_hull_meV_per_atom": 9, "magnetic_order": "none"}, "notes_on_the_results": {"notes": ["The free electrons' plasma energy is 2.55 eV (3.1 across c and 0.2 along c). The plasmon is given for light polarised across c, where the crystal conducts best. With the transitions between bands, the lowest plasmon lies at 1.88 eV, where that polarisation's ε₁ rises through zero and ε₂, with the free electrons' part, is 0.74. By axis, the lowest plasmons are: 1.88 eV across c and 2.18 eV along c.", "Up to 8 eV, the mean ε₂ of the transitions between bands has local peaks of 11 at 0.9 eV and 1.6 at 6.3 eV. For light polarised across c, the ε₂ of the transitions between bands is already over 1 at 0.3 eV, the lowest energy that is looked at, so no onset is given. But it falls under 1 higher up. Counting only energies below 5 eV, it stays there longest from 1.16 eV, and that stretch ends at 5.81 eV. It stays under 1 from the plasmon up to 5.81 eV, which is a clear window of 3.93 eV.", "At 633 nm, by axis, ε is 0.25 + 0.81i across c and −1.4 + 0.70i along c. Depending on the polarisation, it reflects 11% across c and 63% along c, a contrast of 52 points.", "Between 0.5 and 5 eV, a small sphere of it in water absorbs with its most prominent peak at 1.35 eV, where its cross-section for each volume is 115 μm² per μm³ and ε is −3.4 + 0.85i for the polarisation that absorbs most. The sphere's plasmon needs ε₁ near −3.5 and a small ε₂.", "From 0.3 eV, the lowest energy that is looked at, to 0.72 eV the crystal is hyperbolic: ε₁ is negative for one polarisation and positive for another, and in both larger in size than ε₂. The loss matters least at 0.55 eV, where ε is −31 + 11i across c and 23 + 7.7i along c. Its upper end is set by the positive ε₁, and just beyond it ε is 20 + 20i along c.", "Along the direction that has next to no free electrons, ε₁ is negative near 1.9 eV, just above a strong transition between bands. Local fields would move that resonance up, and its lifetime, which the smearing here gives no far tail, would weaken it. So a contrast, a colour or a hyperbolic range that rests on it is unreliable.", "The remaining notes are on the crystal's structure and ground state.", "By the formula's charges, there are holes on its Ag or its anions, which r²SCAN+rVV10 may spread too far. So the real crystal may have moments or a gap, as most other salts with such holes do in our calculations."]}, "run_times": {"this_property": ["r²SCAN+rVV10 single point with independent-particle optics (12 atoms, 243 k-points, 146 bands, k·p interpolation between the k-points): 2.7 min on 4 vCPUs (Intel Xeon)."]}}